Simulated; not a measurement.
{"formula": "La2O2(SO4)", "space_group": "C2/c", "property": "dielectric response", "method": {"name": "r²SCAN perturbation theory, at 0 K", "program": "dft", "known_error": "In our tests against measurements, in r²SCAN, electronic permittivities of main-group and closed-shell compounds were typically 4% too high (65 crystals), and static ones under 20 were 4% off (85, mostly measured at room temperature)."}, "notes": ["The indices and the reflectance, at normal incidence, hold well below the gap and above the vibrations, and the polarisability is by Clausius and Mossotti's relation. A single permittivity is a mean over directions, and the single index and the reflectance follow from the mean electronic permittivity. The principal indices are listed lowest first, and the birefringence is their spread.", "Tensors have x along a and y in the plane of a and b, and a Born tensor is that of the atom at its site's listed position, with a row for each direction of the field. An element's sites are numbered in the structure's order.", "The listed frequencies are harmonic, at Γ and transverse, with each degenerate set given once. Stability away from Γ wasn't calculated.", "The remaining notes are on the crystal's structure and ground state.", "The gap in r²SCAN is typically 20 to 30% too narrow, by our tests."], "structure": {"cell": {"a": 14.409, "b": 4.288, "c": 8.389, "beta": 107.05}, "sites": [["La", "8f", 0.1673, 0.0057, 0.0836], ["S", "4e", 0, 0.442, 0.25], ["O", "8f", 0.001, 0.2387, 0.3941], ["O", "8f", 0.0888, 0.3657, 0.7931], ["O", "8f", 0.2473, 0.4869, 0.6236]], "relaxed_in": "r²SCAN", "starting_structure": "a calculated one from the Materials Project"}, "values": {"static_permittivity": 14.6, "electronic_permittivity": 3.58, "ionic_permittivity": 11.0, "refractive_index": 1.89, "principal_refractive_indices": [1.844, 1.914, 1.917], "birefringence": 0.074, "reflectance_below_the_gap": 0.095, "electronic_polarisability_Å3_per_formula_unit": 13.7, "static_permittivity_tensor": [[10.8, 0, -1.7], [0, 17.3, 0], [-1.7, 0, 15.7]], "electronic_permittivity_tensor": [[3.42, 0, -0.07], [0, 3.68, 0], [-0.07, 0, 3.64]], "born_charges_e": [{"site": "La", "mean": 4.1, "tensor": [[3.76, -0.04, -0.16], [-0.03, 4.28, -0.18], [-0.16, 0, 4.25]]}, {"site": "S", "mean": 3.9, "tensor": [[3.97, 0, 0.05], [0, 3.9, 0], [0.05, 0, 3.85]]}, {"site": "O1", "mean": -1.75, "tensor": [[-1.67, -0.22, 0.09], [-0.22, -1.6, 0.74], [0.09, 0.78, -1.97]]}, {"site": "O2", "mean": -1.7, "tensor": [[-2.11, 0.77, -0.25], [0.7, -1.64, 0.22], [-0.25, 0.24, -1.36]]}, {"site": "O3", "mean": -2.6, "tensor": [[-1.97, -0.09, 0.29], [-0.06, -2.98, -0.08], [0.29, 0, -2.84]]}], "infrared_active_frequencies_cm-1": [85, 105, 107, 112, 145, 157, 170, 194, 196, 277, 294, 338, 342, 433, 434, 451, 516, 583, 607, 641, 986, 1052, 1088, 1147], "permittivity_that_each_adds": [0.85, 0.13, 1.41, 1.58, 0.96, 0.46, 0.03, 0.0, 0.71, 1.69, 1.85, 0.41, 0.08, 0.0, 0.41, 0.0, 0.0, 0.03, 0.04, 0.03, 0.0, 0.12, 0.12, 0.11], "other_optical_frequencies_cm-1": [96, 100, 122, 125, 137, 140, 153, 171, 175, 190, 204, 216, 294, 323, 356, 397, 400, 464, 464, 477, 586, 629, 633, 989, 1088, 1129, 1142], "highest_polar_longitudinal_frequency_cm-1": 1206}, "ground_state": {"method": "r²SCAN", "program": "dft", "energy_above_hull_meV_per_atom": 0, "magnetic_order": "none"}, "notes_on_the_results": {"notes": ["Of the 11.0 that the ions add to the mean permittivity, 1.85 comes from the vibration at 294 cm⁻¹ (kinetic energy 92% O), 1.69 from that at 277 cm⁻¹ (92% O) and 1.58 from that at 112 cm⁻¹ (54% O, 26% La and 20% S). The lowest vibration that adds 0.1 or more is at 85 cm⁻¹ (68% La and 25% O), and adds 0.85. The polar vibrations' mean frequency, weighted by what each adds and taken over inverse squares, is 147 cm⁻¹.", "The lowest optical vibration's kinetic energy is 68% La and 25% O, and the highest one's 55% O and 45% S.", "The structure's symmetry forbids piezoelectricity."]}, "run_times": {"this_property": ["r²SCAN DFPT Γ-point phonons, permittivity and Born charges with their ground state (18 atoms, 36 k-points, 36-point k-mesh for the density and further k-points of its own for the field's response): 34 s on 16 vCPUs (AMD EPYC)."]}}